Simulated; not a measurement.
{"material": "amorphous SiO₂/largely crystalline HfO₂ with an oxide layer of 50% La and 50% Mg", "family": "dipole layers between amorphous silica and largely crystalline hafnia", "design": {"dopant": "La", "codopant": "Mg", "share": 50}, "added_cations_1e14_per_cm2": {"La": 3.63, "Mg": 3.63}, "method": "Learned potentials made this structure. NEP89 quenched the two films, and PET-MAD relaxed them, and then, with every mass set to 25 u, melted the middle of the stack at 5000 K, held it at 3200 K for 4.5 ps, cooled it to 1400 K in 9 ps and then to 100 K, and relaxed it. r²SCAN at 500 eV (PAW, Γ point, dipole correction) then relaxed it for up to 12 steps, towards 0.12 eV/Å. Atoms tagged 0 stayed where the potentials put them, and those tagged 2 moved as one body. The undoped stacks' and crystalline oxides' values were calculated beforehand in the DFT code, with the same PAW files. A threshold shift is the vacuum step of a blank, which is the same stack with a layer of HfO₂, less this stack's.", "check_against_measurements": "This method missed its check: for six elements, differences between mean shifts were 0.32 V off, where 0.25 was allowed and predicting no change gives 0.44. That supports a large change's direction, and not its size. The other quantities are unchecked.", "limits": "There is no silicon channel, gate metal or fixed charge, and the layer was put at the interface by hand. The potentials have no explicit long-range electrostatics. PET-MAD's energies favour large dipoles more than r²SCAN's do, so it probably exaggerates differences between layers. The slab's free faces can set its gap. The melt's height is fixed by an assumed volume for each oxide, which the added thickness mostly repeats.", "note": "This is one small glass. Its step scatters from glass to glass by 0.6 to 1.2 V, depending on the layer, so only the mean of many is a prediction. A state's shares are as the DFT code divides it among the atoms, and another division would give other shares.", "zero_of_the_shifts": "The blank only adds HfO₂ to HfO₂, which should shift nothing, yet its vacuum step lies 0.26 ± 0.05 V from that of the stack with no layer, for an unknown cause. So the zero of these shifts is unsure by about that much, and those from the blank were mostly more negative than the measured ones.", "threshold_shift_of_all_cells_V": {"mean": -0.512, "standard_error": 0.077, "cells": 128, "mean_from_the_stack_with_no_layer": -0.247}, "r2SCAN": {"vacuum_step_hafnia_less_silica_eV": -1.514, "slab_gap_eV": 3.973, "highest_filled_state_shares": {"O": 0.95, "Si": 0.03, "Hf": 0.0, "Mg": 0.01, "La": 0.01}, "lowest_empty_state_shares": {"O": 0.4, "Si": 0.0, "Hf": 0.6, "Mg": 0.0, "La": 0.0}, "threshold_shift_V": -0.105, "largest_force_left_eV_per_angstrom": 0.078, "dopants": {"La": {"effective_coordination_number": 6.57, "oxygen_bond_angstrom": 2.495, "share_of_its_oxygens_on_Si": 0.58, "share_of_its_oxygens_on_Hf": 0.5}, "Mg": {"effective_coordination_number": 4.23, "oxygen_bond_angstrom": 1.994, "share_of_its_oxygens_on_Si": 0.81, "share_of_its_oxygens_on_Hf": 0.25}}, "Si_O_Si_bridges": 40, "oxygens_on_one_Si": 16, "O_O_bonds": 0}, "structure_from_the_learned_potentials": {"cell_angstrom": [10.5, 10.5, 29.0], "elements": "O O O O O O Si Si O Si Si O Si Si O O O Si O O O O O Si O Si O O O O O O Si O O Si Si Si O Si O O O O Si O O O Si O O Si Si Si O Si O O O Si O Si O O O Si O O O Si O O O Hf O Hf O O Hf O O O O O Hf Hf O O O O O O Hf O Hf O O O O Hf O O O O O O Hf Hf Hf Hf O O Hf O O O Hf Hf O O O Hf O O O Hf Hf Hf O Hf O O O Hf Hf O O Hf O O O O O Hf O O Mg La Mg O O O La O O O La La Mg O O Mg", "tags": "010010110101110000001111100001100101110110010101000011100010001111111111211221122212122212112112111122211112121122222122212122222121121112112111111111111111111111", "positions_angstrom": [[6.141, 8.973, 7.471], [10.155, 3.843, 12.184], [9.391, 1.949, 9.231], [10.166, 5.298, 6.425], [1.103, 7.999, 10.205], [6.963, 2.756, 8.583], [8.338, 3.19, 9.32], [3.088, 8.019, 14.22], [1.742, 6.793, 5.653], [4.939, 8.753, 10.457], [8.683, 5.002, 7.031], [8.705, 0.398, 11.296], [8.603, 3.583, 12.325], [5.592, 0.688, 16.694], [5.403, 3.307, 6.625], [3.148, 7.397, 7.829], [1.824, 9.548, 8.154], [3.17, 6.574, 6.425], [3.683, 3.306, 8.603], [4.172, 9.455, 9.22], [6.508, 8.609, 10.546], [8.28, 2.191, 13.128], [0.289, 8.382, 12.778], [3.363, 3.246, 10.218], [4.381, 7.176, 10.383], [0.199, 6.823, 6.175], [8.494, 9.266, 6.747], [4.538, 7.1, 5.696], [6.724, 8.22, 5.175], [3.878, 1.794, 10.661], [6.147, 1.268, 11.75], [7.877, 6.436, 6.809], [0.592, 8.653, 8.741], [1.888, 3.514, 10.905], [10.077, 9.801, 9.224], [9.011, 0.41, 9.703], [1.344, 7.55, 11.767], [6.214, 5.212, 12.795], [7.638, 0.006, 8.985], [9.594, 8.009, 13.911], [4.595, 8.27, 14.763], [3.407, 5.007, 6.676], [8.854, 4.558, 8.604], [1.09, 5.961, 11.791], [5.357, 8.448, 6.114], [6.035, 6.72, 13.324], [4.016, 9.436, 6.456], [7.406, 10.41, 13.652], [8.147, 7.855, 5.965], [7.968, 3.675, 6.345], [6.979, 1.038, 6.638], [7.304, 10.127, 7.458], [4.544, 0.894, 11.856], [5.04, 5.727, 10.104], [8.556, 10.25, 18.061], [4.506, 4.257, 7.592], [0.11, 7.644, 7.577], [5.345, 5.358, 8.505], [8.24, 7.946, 13.129], [3.329, 9.028, 7.904], [9.567, 7.525, 5.197], [6.842, 2.643, 6.973], [7.976, 3.415, 10.855], [2.717, 7.874, 12.603], [4.442, 9.771, 11.65], [7.56, 0.853, 12.384], [4.131, 4.571, 10.756], [2.698, 6.634, 15.021], [7.803, 4.787, 13.035], [1.19, 4.364, 12.128], [7.171, 4.672, 16.209], [2.248, 9.22, 14.924], [10.344, 3.541, 23.823], [10.323, 9.124, 18.484], [8.516, 5.219, 18.22], [10.342, 10.232, 22.297], [5.092, 9.113, 22.01], [6.874, 5.211, 20.124], [5.104, 6.499, 19.529], [5.092, 6.391, 21.811], [5.093, 3.862, 22.001], [6.84, 3.542, 23.82], [3.688, 2.189, 19.113], [8.592, 9.117, 22.004], [5.144, 0.955, 19.776], [6.842, 4.98, 22.291], [10.344, 6.348, 23.762], [10.34, 1.098, 23.774], [6.642, 2.349, 19.579], [1.591, 9.112, 22.006], [10.289, 5.208, 20.105], [3.417, 7.664, 19.528], [1.591, 7.639, 23.394], [1.306, 2.811, 18.733], [3.176, 3.987, 18.333], [8.593, 3.867, 22.008], [4.082, 0.782, 16.209], [7.213, 7.46, 15.877], [8.923, 2.664, 18.409], [6.94, 8.602, 17.556], [5.1, 1.141, 21.813], [8.592, 6.394, 21.808], [3.339, 8.788, 23.825], [6.888, 10.405, 20.252], [10.275, 4.675, 16.38], [1.634, 5.319, 18.217], [6.951, 3.787, 18.122], [1.592, 2.393, 23.399], [8.54, 6.592, 19.75], [5.091, 7.641, 23.397], [10.316, 0.201, 20.071], [6.596, 10.058, 16.03], [10.344, 4.978, 22.291], [3.343, 6.345, 23.766], [1.596, 6.389, 21.808], [10.34, 8.789, 23.821], [3.342, 10.226, 22.296], [8.635, 6.03, 16.261], [6.841, 6.348, 23.765], [6.842, 8.79, 23.823], [8.593, 1.146, 21.813], [1.791, 1.078, 19.615], [1.594, 3.86, 22.004], [5.199, 7.465, 17.612], [3.343, 3.539, 23.822], [3.343, 4.978, 22.292], [8.591, 7.644, 23.393], [5.094, 2.394, 23.395], [3.345, 1.097, 23.766], [8.395, 1.094, 19.634], [1.588, 1.139, 21.816], [1.276, 7.878, 17.924], [5.129, 4.804, 18.185], [6.842, 10.232, 22.298], [10.384, 4.158, 18.315], [10.288, 7.852, 20.026], [3.37, 5.175, 20.12], [8.592, 2.394, 23.4], [3.362, 10.427, 20.201], [8.877, 7.646, 17.788], [6.846, 1.099, 23.774], [5.412, 10.275, 18.119], [6.426, 2.068, 16.908], [1.666, 6.728, 19.651], [6.866, 7.73, 19.502], [3.235, 3.994, 16.361], [1.159, 5.432, 15.102], [4.973, 5.753, 15.523], [7.201, 7.354, 11.706], [1.751, 4.177, 13.626], [5.206, 4.298, 13.599], [6.356, 5.59, 11.106], [3.23, 8.986, 17.196], [3.804, 1.26, 13.215], [9.673, 9.28, 14.933], [0.407, 1.284, 14.783], [2.666, 2.219, 14.829], [8.739, 0.956, 15.4], [0.787, 10.036, 14.106], [1.395, 10.458, 18.046], [9.957, 6.635, 14.725], [6.544, 8.603, 14.285]]}, "structure_after_r2SCAN": {"cell_angstrom": [10.5, 10.5, 29.0], "elements": "O O O O O O Si Si O Si Si O Si Si O O O Si O O O O O Si O Si O O O O O O Si O O Si Si Si O Si O O O O Si O O O Si O O Si Si Si O Si O O O Si O Si O O O Si O O O Si O O O Hf O Hf O O Hf O O O O O Hf Hf O O O O O O Hf O Hf O O O O Hf O O O O O O Hf Hf Hf Hf O O Hf O O O Hf Hf O O O Hf O O O Hf Hf Hf O Hf O O O Hf Hf O O Hf O O O O O Hf O O Mg La Mg O O O La O O O La La Mg O O Mg", "tags": "010010110101110000001111100001100101110110010101000011100010001111111111211221122212122212112112111122211112121122222122212122222121121112112111111111111111111111", "positions_angstrom": [[6.141, 8.973, 7.471], [10.264, 3.725, 12.16], [9.391, 1.949, 9.231], [10.166, 5.298, 6.425], [1.145, 7.944, 10.145], [6.963, 2.756, 8.583], [8.342, 3.187, 9.316], [3.242, 7.956, 14.085], [1.742, 6.793, 5.653], [5.007, 8.719, 10.402], [8.683, 5.002, 7.031], [8.771, 0.405, 11.281], [8.702, 3.554, 12.304], [5.798, 0.549, 16.507], [5.403, 3.307, 6.625], [3.148, 7.397, 7.829], [1.824, 9.548, 8.154], [3.17, 6.574, 6.425], [3.683, 3.306, 8.603], [4.172, 9.455, 9.22], [6.577, 8.567, 10.421], [8.327, 2.187, 13.122], [0.437, 8.336, 12.685], [3.44, 3.206, 10.21], [4.443, 7.147, 10.364], [0.199, 6.823, 6.175], [8.494, 9.266, 6.747], [4.538, 7.1, 5.696], [6.724, 8.22, 5.175], [3.975, 1.741, 10.586], [6.222, 1.26, 11.709], [7.877, 6.436, 6.809], [0.592, 8.653, 8.741], [1.955, 3.44, 10.851], [10.077, 9.801, 9.224], [9.019, 0.413, 9.688], [1.447, 7.467, 11.68], [6.386, 5.201, 12.69], [7.638, 0.006, 8.985], [9.738, 7.952, 13.798], [4.742, 8.215, 14.648], [3.407, 5.007, 6.676], [8.854, 4.558, 8.604], [1.136, 5.886, 11.696], [5.357, 8.448, 6.114], [6.176, 6.712, 13.189], [4.016, 9.436, 6.456], [7.503, 10.36, 13.576], [8.147, 7.855, 5.965], [7.968, 3.675, 6.345], [6.979, 1.038, 6.638], [7.304, 10.127, 7.458], [4.635, 0.85, 11.786], [5.094, 5.696, 10.1], [8.778, 10.125, 17.842], [4.506, 4.257, 7.592], [0.11, 7.644, 7.577], [5.345, 5.358, 8.505], [8.398, 7.918, 12.987], [3.329, 9.028, 7.904], [9.567, 7.525, 5.197], [6.842, 2.643, 6.973], [8.022, 3.397, 10.859], [2.845, 7.752, 12.485], [4.561, 9.724, 11.623], [7.627, 0.854, 12.358], [4.201, 4.533, 10.765], [2.867, 6.6, 14.934], [7.985, 4.828, 12.981], [1.277, 4.297, 12.068], [7.366, 4.527, 16.044], [2.403, 9.172, 14.757], [10.584, 3.404, 23.6], [10.555, 8.991, 18.256], [8.751, 5.088, 18.018], [10.583, 10.095, 22.075], [5.333, 8.976, 21.787], [7.123, 5.06, 19.911], [5.332, 6.375, 19.328], [5.332, 6.254, 21.588], [5.334, 3.725, 21.778], [7.081, 3.405, 23.598], [3.91, 2.038, 18.88], [8.833, 8.98, 21.782], [5.374, 0.827, 19.562], [7.083, 4.843, 22.068], [10.585, 6.211, 23.54], [10.581, 0.961, 23.552], [6.875, 2.208, 19.374], [1.832, 8.975, 21.783], [10.521, 5.076, 19.895], [3.641, 7.516, 19.359], [1.832, 7.502, 23.172], [1.535, 2.683, 18.532], [3.399, 3.857, 18.162], [8.834, 3.73, 21.786], [4.289, 0.662, 16.032], [7.407, 7.318, 15.7], [9.15, 2.524, 18.18], [7.164, 8.466, 17.373], [5.341, 1.004, 21.591], [8.833, 6.257, 21.585], [3.58, 8.651, 23.602], [7.123, 10.269, 20.029], [10.478, 4.546, 16.174], [1.849, 5.19, 18.011], [7.177, 3.674, 17.951], [1.833, 2.256, 23.176], [8.782, 6.467, 19.536], [5.332, 7.504, 23.175], [10.553, 0.062, 19.853], [6.787, 9.897, 15.87], [10.585, 4.841, 22.069], [3.584, 6.208, 23.544], [1.837, 6.252, 21.586], [10.581, 8.652, 23.599], [3.583, 10.089, 22.074], [8.818, 5.892, 16.063], [7.082, 6.211, 23.543], [7.083, 8.653, 23.6], [8.834, 1.01, 21.591], [2.027, 0.942, 19.393], [1.835, 3.723, 21.782], [5.415, 7.349, 17.44], [3.584, 3.402, 23.599], [3.584, 4.841, 22.069], [8.832, 7.507, 23.17], [5.334, 2.257, 23.173], [3.586, 0.96, 23.543], [8.626, 0.958, 19.411], [1.829, 1.003, 21.594], [1.504, 7.742, 17.724], [5.352, 4.678, 18.005], [7.083, 10.095, 22.076], [10.608, 4.025, 18.1], [10.517, 7.737, 19.818], [3.596, 5.031, 19.92], [8.833, 2.257, 23.177], [3.594, 10.293, 19.986], [9.108, 7.513, 17.588], [7.087, 0.962, 23.551], [5.62, 10.134, 17.929], [6.662, 1.906, 16.723], [1.884, 6.598, 19.439], [7.101, 7.584, 19.315], [3.452, 3.909, 16.2], [1.35, 5.393, 14.979], [5.15, 5.665, 15.391], [7.35, 7.34, 11.561], [1.909, 4.131, 13.532], [5.405, 4.257, 13.484], [6.469, 5.55, 11.008], [3.458, 8.867, 16.988], [3.846, 1.211, 13.112], [9.833, 9.198, 14.843], [0.543, 1.22, 14.685], [2.768, 2.139, 14.76], [8.887, 0.888, 15.326], [0.92, 9.985, 13.972], [1.622, 10.333, 17.829], [10.132, 6.563, 14.567], [6.692, 8.537, 14.148]]}, "run_times": ["melt and quench of 2 cells with the learned potential PET-MAD, 64 runs (162 atoms): 2,331 to 4,431 s each on 4 vCPUs (AMD EPYC, Intel Xeon).", "r²SCAN relaxation, 128 runs (162 atoms): 132 to 919 s each on 16 vCPUs (AMD EPYC, Intel Xeon).", "HSE06 single point, 4 runs (162 atoms): 407 to 680 s each on 16 vCPUs (AMD EPYC, Intel Xeon)."]}